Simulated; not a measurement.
{"formula": "AgSnO(PO4)", "space_group": "C2/c", "property": "point defect", "of": {"defect": "Cr on Sn's site"}, "method": {"name": "DD-RSH-CAM supercell at one k-point, with the atoms held where r²SCAN left them after a search in PBEsol, and corrected for its size", "program": "VASP 6.6.1, with our DFT code for the band gap and the permittivities, and pydefect 0.10.1 for the correction", "known_error": "Only four levels of V to Ni in semiconductors were checked, which were 0.5 eV from measured ones on average and up to 1.2."}, "notes": ["Charges from +2 to −2 were calculated, in a supercell of 80 atoms whose images lie 10.3 Å apart. There, at one mean-value k-point, away from Γ, VASP relaxed 31 defect structures with PBEsol, and then, with r²SCAN, the best at each charge that the defect held. A relaxation stops, often at its first step in the second functional, once it is predicted to gain under 4 meV more in the first or 8 meV in the second, and that gain is counted. One that runs out of steps may have up to 50 meV left. The size correction (after Kumagai and Oba) uses a static permittivity of 8.1 to 11.5 by axis.", "The remaining notes are on the crystal's structure and ground state.", "r²SCAN puts Cu's and Ag's filled d levels too high, so such a compound's gap is typically 0.8 to 1.5 eV too narrow, and can close."], "caution": "Some of these results are doubtful; see the notes after them.", "values": {"stable_charges": null, "transition_levels": null}, "structure": {"cell": {"a": 6.944, "b": 8.795, "c": 7.253, "beta": 116.1}, "sites": [["Ag", "4e", 0, 0.3363, 0.25], ["Sn", "4a", 0, 0, 0], ["P", "4e", 0, 0.6818, 0.25], ["O", "4e", 0, 0.0827, 0.25], ["O", "8f", 0.0905, 0.2173, 0.6317], ["O", "8f", 0.1779, 0.4233, 0.9006]], "relaxed_in": "r²SCAN", "starting_structure": "a calculated one from the Alexandria database"}, "ground_state": {"method": "r²SCAN", "program": "our DFT code", "energy_above_hull_meV_per_atom": 30, "magnetic_order": "none"}, "notes_on_the_results": {"notes": ["VASP then ran DD-RSH-CAM on six of the defect's structures and on the perfect cell, with the atoms held. Those are the states that were stable in r²SCAN or might become so, with any other spin that lay lowest in PBEsol but that neither of the two could hold, and the hybrid hasn't tested any other charge. The valence-band top is the perfect cell's highest level, moved by r²SCAN's step from its k-point to the true top, and the gap of 5.1 eV is DD-RSH-CAM's by our DFT code. These values leave out spin–orbit coupling, which narrows the ground state's gap by 0.06 eV. DD-RSH-CAM's share of exact exchange falls from 100% at short range to 29% at long range, which is the inverse of the crystal's electronic permittivity, and is half way between at 0.3 Å.", "Its levels in DD-RSH-CAM aren't settled, since not every run finished soundly.", "Counting from the valence-band top, the study from r²SCAN's energies, in HSE06's gap of 3.2 eV, has (0/−1) at 1.53 eV. That puts (0/−1) 1.66 eV below HSE06's conduction-band bottom.", "These further numbers aren't settled. By DD-RSH-CAM's own states, at +2, 0, −1 and −2, (+2/0) lies 0.54 eV above the valence-band top, and (0/−1) lies 1.40 eV above the valence-band top."]}, "run_times": {"this_property": ["Our DFT code, r²SCAN DFPT permittivity and Born charges with their ground state (16 atoms, 84 k-points, further k-points of its own for the field's response): 51 s on 16 vCPUs (AMD EPYC).", "Our DFT code, RPA@r²SCAN dielectric matrix at one q-point with its ground state (16 atoms, 3 k-points, 830 empty bands, 150 eV screening cutoff): 16 s on 16 vCPUs (Intel Xeon).", "Our DFT code, DD-RSH-CAM single point (16 atoms, 48 k-points): 81 s on 16 vCPUs (Intel Xeon).", "Our DFT code, DD-RSH-CAM's screened stand-in single point with band energies (16 atoms, 48 k-points, bands at 2 k-points): 1.7 min on 16 vCPUs (Intel Xeon).", "Our DFT code, r²SCAN single point (16 atoms, 48 k-points): 16 s on 4 vCPUs (Intel Xeon).", "Our DFT code, HSE06 single point with band energies (16 atoms, 48 k-points, bands at 2 k-points): 29 s on 16 vCPUs (AMD EPYC).", "Our DFT code, r²SCAN single point with band energies (16 atoms, 100 k-points, bands at 4 k-points): 20 s on 4 vCPUs (Intel Xeon).", "Our DFT code, r²SCAN DFPT Γ-point phonons, permittivity and Born charges with their ground state (16 atoms, 84 k-points, further k-points of its own for the field's response): 1.9 min on 16 vCPUs (Intel Xeon).", "pydefect, finite-size charge corrections, 32 runs: 2 to 3 s each on 4 vCPUs, summing to 76 s.", "Its runs, timed or not, include those on the perfect crystal, and the semilocal search for the defect's structures."]}}